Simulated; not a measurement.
{"formula": "KBeAs", "space_group": "P-6m2", "property": "elastic stiffness", "method": {"name": "r²SCAN, from the stresses under strains of about 1% with the atoms relaxed, at 0 K", "program": "dft", "known_error": "In our tests of r²SCAN on semiconductors and insulators without moments, the bulk modulus was typically 6% from the measured one (167 crystals), and the shear modulus 4%, mostly too high (57)."}, "notes": ["The constants are the independent ones, in Voigt's notation, with x along a and y in the plane of a and b.", "The first three moduli are a polycrystal's, as Hill's means of Reuss's and Voigt's bounds, and they give the sound speeds and the Debye temperature. The hydrostatic bulk modulus is a single crystal's, in the limit of zero pressure. The minimum conductivity is Cahill's estimate of what vibrations alone would carry in the same solid fully disordered, at high temperature, and isn't the crystal's.", "An elastically stable crystal can still have unstable vibrations.", "The remaining notes are on the crystal's structure and ground state.", "The gap in r²SCAN is typically 20 to 30% too narrow, by our tests."], "caution": "The crystal's structure or ground state is in some doubt; see the notes after the results.", "values": {"bulk_modulus_GPa": 42.9, "shear_modulus_GPa": 33.1, "young_modulus_GPa": 78.9, "poisson_ratio": 0.19, "elastically_stable": true, "elastic_constants_GPa": {"C11": 127, "C12": 27.2, "C13": 7.2, "C33": 70.5, "C44": 19.3}, "density_g_per_cm3": 3.01, "hydrostatic_bulk_modulus_GPa": 40.5, "bulk_modulus_bounds_GPa": [40.5, 45.3], "shear_modulus_bounds_GPa": [29.6, 36.6], "universal_anisotropy_index": 1.3, "bulk_over_shear_modulus": 1.3, "young_moduli_along_x_y_z_GPa": [121, 121, 69.8], "linear_compressibilities_along_x_y_z_per_TPa": [5.87, 5.87, 13.0], "longitudinal_sound_speed_km_per_s": 5.38, "transverse_sound_speed_km_per_s": 3.32, "mean_sound_speed_km_per_s": 3.66, "debye_temperature_K": 385, "minimum_lattice_thermal_conductivity_W_per_m_K": 0.83}, "structure": {"cell": {"a": 3.873, "c": 5.231}, "sites": [["K", "1a", 0, 0, 0], ["Be", "1d", "1/3", "2/3", 0.5], ["As", "1f", "2/3", "1/3", 0.5]], "relaxed_in": "r²SCAN", "starting_structure": "a calculated one, made by putting other elements into a structure from the Materials Project or the Crystallography Open Database and relaxing it with the learned potential PET-OMat"}, "ground_state": {"method": "r²SCAN", "program": "dft", "energy_above_hull_meV_per_atom": 26, "magnetic_order": "none"}, "notes_on_the_results": {"notes": ["The remaining notes are on the crystal's structure and ground state.", "The crystal lies 26 meV per atom above another structure of this formula, one from OQMD in space group Pnma."]}, "run_times": {"this_property": ["r²SCAN relaxation in a fixed cell for the elastic constants, 4 runs (3 atoms, 384 k-points): from 5 s (1 step) to 16 s (3 steps) on 4 vCPUs, summing to 43 s."]}}